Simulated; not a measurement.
{"formula": "LaNi4Ga6", "space_group": "P-6m2", "property": "electric field gradients and quadrupole couplings", "method": {"name": "r²SCAN", "program": "our DFT code", "known_error": "In our tests on 74 crystals, 83 quadrupole couplings of various elements lay typically 10% from the measured ones, and within 25% four times in five, though small ones can be far off."}, "notes": ["The gradients are for atoms at rest. Vzz is the tensor's principal value of largest size. A coupling is the size of eQVzz/h, for the isotope's tabulated quadrupole moment Q (Stone, IAEA, INDC(NDS)-0833, 2021). A site's number counts its element's sites in the structure's order."], "caution": "Some of these results are doubtful; see the notes after them.", "values": {"sites": {"La": {"Vzz_1e21_V_per_m2": -8.18, "asymmetry": 0.0, "isotope": "139La", "quadrupole_coupling_size_MHz": 40.7, "highest_NQR_line_MHz": 8.73}, "Ni1": {"Vzz_1e21_V_per_m2": -1.7, "asymmetry": 0.0, "isotope": "61Ni", "quadrupole_coupling_size_MHz": 6.67, "highest_NQR_line_MHz": 3.33}, "Ni2": {"Vzz_1e21_V_per_m2": -1.5, "asymmetry": 0.12, "isotope": "61Ni", "quadrupole_coupling_size_MHz": 5.87, "highest_NQR_line_MHz": 2.94}, "Ga1": {"Vzz_1e21_V_per_m2": -2.71, "asymmetry": 0.08, "Vzz_axis": "along c", "isotope": "69Ga", "quadrupole_coupling_size_MHz": 11.2, "highest_NQR_line_MHz": 5.6}, "Ga2": {"Vzz_1e21_V_per_m2": -2.44, "asymmetry": 0.25, "Vzz_axis": "at right angles to c", "isotope": "69Ga", "quadrupole_coupling_size_MHz": 10.1, "highest_NQR_line_MHz": 5.09}}}, "structure": {"cell": {"a": 6.918, "c": 3.981}, "sites": [["La", "1a", 0, 0, 0], ["Ni", "1c", "1/3", "2/3", 0], ["Ni", "3k", 0.7882, 0.2118, 0.5], ["Ga", "3j", 0.5347, 0.4653, 0], ["Ga", "3k", 0.2011, 0.7989, 0.5]], "relaxed_in": "r²SCAN", "starting_structure": "a calculated one from the Alexandria database"}, "ground_state": {"method": "r²SCAN", "program": "our DFT code", "energy_above_hull_meV_per_atom": 51, "magnetic_order": "none"}, "notes_on_the_results": {"notes": ["By Löwdin's projections, Ga1's p orbital along the axis of Vzz holds 0.81 electrons, and the two across it 0.74 each on average; Ga2's p orbital along the axis of Vzz holds 0.78 electrons, and the two across it 0.73 each on average. These counts move charge from anions to cations, so they compare only between sites with like neighbours, and to about 0.03 electron. In our tests an imbalance of under 0.2 electron followed the gradient poorly.", "The gradient at Ni1 and Ni2 is less sure than the known error says. In our repeats of gradients over 0.3 × 10²¹ V/m² that passed our other checks, our DFT code's and VASP's sizes differed by over a quarter at 17 of 48 sites of Ni and 12 of 44 of Ir, against 4% of all others.", "At La, Ni1 and Ni2, a coarser mesh of k-points may change the gradient by up to a quarter, or by 0.04 × 10²¹ V/m² where it is small."]}, "run_times": {"this_property": ["Our DFT code, r²SCAN single point with electric field gradients, 2 runs (11 atoms): 36 s (637 k-points) and 62 s (1,296 k-points) on 4 vCPUs (AMD EPYC).", "Our DFT code, r²SCAN single point (11 atoms, 637 k-points): 58 s on 4 vCPUs (AMD EPYC).", "Together these used 10 vCPU-minutes."]}}